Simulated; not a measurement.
{"formula": "In2Te3", "space_group": "Imm2", "property": "an insulator's quasiparticle gap, as photoemission measures it", "method": {"name": "a repeat of G₀W₀, starting from the crystal as relaxed in r²SCAN+rVV10", "program": "VASP 6.6.1", "settings": {"start": "r²SCAN"}, "as_run": ["G₀W₀ was repeated only on a coarser k-mesh and with the smaller bases, with no estimate of the repeat's own error. The corrections for finer meshes and for the largest basis are our DFT code's in both results, and are unchecked."], "by_quantity": ["band gap, least direct gap: G₀W₀ from r²SCAN"], "the_first_calculation_in_general": "One step of many-body perturbation theory corrects a starting functional's band edges for screened exchange and correlation. Excitons, phonons and spin–orbit coupling, which usually lower absorption edges, are left out. Started from r²SCAN it averaged 0.1 eV above 24 simple solids' measured gaps, and started from HSE06 0.3, scattering by 0.2. From r²SCAN, shallow filled d levels left gaps too narrow, by 1.4 eV in CuCl and 0.5 in ZnO, probably partly because our basis is incomplete. Our DFT code calculates the quasiparticle levels. Our own scripts extrapolate them in plane waves and k-points, interpolate the corrections onto the crystal's denser bands, and for heavy atoms may estimate spin–orbit coupling from its effect in r²SCAN.", "caveats": ["The real crystal is zinc blende with a third of its In sites empty, at random or in a large superstructure. This is a small ordered model of it, in Imm2."]}, "notes": ["VASP repeated G₀W₀ from r²SCAN on the ground state's structure, with its own PAW files, on 4 k-points. VASP also repeated the runs that extrapolate the basis, up to a cutoff of 165 eV in the screening, on a coarse mesh. The corrections for finer meshes and higher cutoffs are our DFT code's."], "caution": "Some of these results are doubtful; see the notes after them.", "values": {"band_gap_by_G₀W₀_from_r²SCAN_in_eV": 1.21, "least_direct_gap_by_G₀W₀_from_r²SCAN_in_eV": 1.25, "excess_of_the_least_direct_gap_over_the_band_gap_by_G₀W₀_from_r²SCAN_in_eV": 0.04}, "structure": {"cell": {"a": 4.377, "b": 13.18, "c": 6.246}, "sites": [["In", "4d", 0, 0.16, 0], ["Te", "2a", 0, 0, 0.2784], ["Te", "4d", 0, 0.3502, 0.2086]], "relaxed_in": "r²SCAN+rVV10", "starting_structure": "a calculated one from the Materials Project"}, "notes_on_the_results": {"notes": ["Band gap by G₀W₀: 1.21 eV with VASP's runs in place of those of our DFT code, against 1.13 from our DFT code alone. The least direct gap is 1.25 eV, against 1.18.", "G₀W₀ was repeated only on a coarser k-mesh and with the smaller bases, with no estimate of the repeat's own error. The corrections for finer meshes and for the largest basis are our DFT code's in both results, and are unchecked."]}, "run_times": {"this_calculation": ["VASP, G₀W₀@r²SCAN quasiparticle energies with their ground state, 3 runs (5 atoms, 4 k-points): from 3.8 min (464 bands, 100 eV screening cutoff) to 4.9 min (928 bands, 165 eV screening cutoff) on 16 vCPUs, summing to 13 min."]}}